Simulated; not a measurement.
{"title": "The resistivity that dilute Zr adds to Ag", "method": "Plane-wave PAW DFT in our DFT code, at 570 eV with a Fermi–Dirac smearing of 0.1 eV. In a small cell of 64 sites, r²SCAN relaxed each defect from one or more shaken starts with no symmetry, and the lowest end was searched for lower electronic and magnetic states in each functional but LAK, which is run without spin, and only where r²SCAN finds no moment. A moment that gains under 0.01 eV is dropped. That form, and up to two within 0.2 eV of it, were then relaxed with their symmetry held in a large cell of 216 sites at the crystal's own lattice, which chose between them. The resistivity is that of a lone defect in the infinite metal, to all orders in the large cell's self-consistent potential (on 4×4×4 k-points), and is averaged over its equivalent sites and orientations. One at.% is one defect for each 100 of the crystal's atoms. PBEsol, RPBE and LAK take the same structure, scaled to their own volume of the crystal. It's the cold, dilute limit, with no phonons, clusters or Kondo effect, and with no spin–orbit coupling unless that is named.", "our tests": "In our r²SCAN tests on about ten symmetric defects in six good metals, a denser mesh or a smearing of 0.04 eV changed the resistivity by at most 2%, and a cell of half the size by at most 4% (or 5% for one very weak scatterer). On 28 impurities' places, about twice as many fresh starts of the same kinds found nothing lower by more than about 0.01 eV, but other kinds of start often did. The functionals' spread is no bound on the error. Where H, B, C, N, O, F, P, S, Cl or Ar stands for a host atom, it was also searched from farther off that site. That found a lower form or pair at about one site in five, as their records say. Other guests had that search only in a few roomy hosts. About 600 of the searched sites also had a wider search in VASP, which led to a still lower form or pair at about 4% of them, so some of the rest probably have one too.", "lab check": "This method passed its lab check on elemental metals. The main method differed from the measured residual resistivities of 67 solutes and vacancies, in 12 elemental metals, by 30% on average, where our limit for passing is 35%. The 6 vacancies were off by a factor of 1.6 on average (5 too high), and the 12 solutes in cobalt by a factor of 1.6 on average (11 too low). The worst was a magnetic solute, too low by a factor of 4.9 in r²SCAN, but within a quarter in three other functionals. The main method differed from 6 less certain values, among them Ru's only two, by a factor of 2.3 on average. We found no measurement for Rh, Ir or a compound.", "host": {"formula": "Ag", "structure": "fcc", "space group": "Fm-3m (225)", "a, b and c in r²SCAN, Å": [4.105, 4.105, 4.105]}, "defects": [{"defect": "Zr on the Ag site", "the added resistivity in the dilute limit, in µΩ·cm per at.%, as a mean over directions": {"r²SCAN": 13.2, "PBEsol": 13.6, "RPBE": 13.1, "LAK": 12.6}, "the methods' range, as % of their mean": 8, "that resistivity from the small cell, in r²SCAN": {"relaxed": 14.5, "with the host's atoms left on their sites": 14.5}, "the relaxed defect, in r²SCAN": {"nearest atoms' distances from it, Å (and those of their sites in the perfect crystal)": ["12 Ag at 2.93 (2.90)"], "largest move of a host atom, Å": 0.03, "swelling of the crystal at a fixed number of sites, Å³, from the stress": 5.5, "Bader charge, e": 1.58}, "search": {"starts": 1}}], "series": ["The resistivity of Zr in place of an atom in conductors for wiring", "The resistivity of foreign atoms on the Ag site of Ag"], "structures, in r²SCAN": {"crystal": {"primitive vectors, Å": [[0.0, 2.0523, 2.0523], [2.0523, 0.0, 2.0523], [2.0523, 2.0523, 0.0]], "atoms, Å": ["Ag 0 0 0"], "supercell, in primitive vectors": [[6, 0, 0], [0, 6, 0], [0, 0, 6]]}, "Zr on the Ag site": {"place in the crystal, Å": [0.0, 0.0, 0.0], "nearest atoms, from there": ["Zr 0 0 0", "Ag 2.073 2.073 0", "Ag -2.073 -2.073 0", "Ag 2.073 0 2.073", "Ag 0 -2.073 2.073", "Ag -2.073 0 -2.073", "Ag 0 2.073 -2.073", "Ag 0 2.073 2.073", "Ag -2.073 0 2.073", "Ag -2.073 2.073 0", "Ag 0 -2.073 -2.073", "Ag 2.073 0 -2.073", "Ag 2.073 -2.073 0", "Ag 0 0 4.098", "Ag 0 4.098 0", "Ag -4.098 0 0", "Ag 4.098 0 0", "Ag 0 -4.098 0", "Ag 0 0 -4.098"]}}, "run_times": ["r²SCAN relaxation of the perfect crystal in our DFT code (1 atoms): 7 s on 8 vCPUs (AMD EPYC).", "r²SCAN relaxations from several starts, without symmetry, in our DFT code (64 atoms): 1,321 s on 16 vCPUs (Intel Xeon Platinum 8375C).", "r²SCAN search for lower electronic states in our DFT code (64 atoms): 365 s on 16 vCPUs (Intel Xeon 6975P-C).", "PBEsol stresses of the perfect crystal, for its volume, in our DFT code (1 atoms): 8 s on 8 vCPUs (AMD EPYC).", "PBEsol search for lower electronic states in our DFT code (64 atoms): 177 s on 16 vCPUs (Intel Xeon 6975P-C).", "RPBE stresses of the perfect crystal, for its volume, in our DFT code (1 atoms): 8 s on 8 vCPUs (AMD EPYC).", "RPBE search for lower electronic states in our DFT code (64 atoms): 222 s on 16 vCPUs (Intel Xeon 6975P-C).", "r²SCAN relaxation in our DFT code (216 atoms): 182 s on 16 vCPUs (Intel Xeon 6975P-C).", "r²SCAN residual resistivity in our DFT code, in which at least one calculation stopped for want of memory: 634 s on 16 vCPUs (Intel Xeon 6975P-C).", "r²SCAN residual resistivity in our DFT code (216 atoms): 27 s on one H100.", "PBEsol residual resistivity in our DFT code, in which at least one calculation stopped for want of memory: 643 s on 16 vCPUs (Intel Xeon 6975P-C).", "PBEsol residual resistivity in our DFT code (216 atoms): 31 s on one H100.", "RPBE residual resistivity in our DFT code, in which at least one calculation stopped for want of memory: 335 s on 16 vCPUs (Intel Xeon 6975P-C).", "RPBE residual resistivity in our DFT code (216 atoms): 23 s on one H100.", "LAK stresses of the perfect crystal, for its volume, in our DFT code (1 atoms): 7 s on 8 vCPUs (AMD EPYC).", "LAK residual resistivity in our DFT code, in which at least one calculation stopped for want of memory: 322 s on 16 vCPUs (Intel Xeon 6975P-C).", "LAK residual resistivity in our DFT code (216 atoms): 31 s on one H100.", "r²SCAN residual resistivity in our DFT code, 2 runs (64 atoms): 63 to 67 s each on 16 vCPUs (AMD EPYC 9755).", "r²SCAN single point on the perfect supercell in our DFT code, 2 runs (64 to 216 atoms): 25 to 53 s each on 16 vCPUs (AMD EPYC, Intel Xeon).", "PBEsol single point on the perfect supercell in our DFT code (216 atoms): 50 s on 16 vCPUs (AMD EPYC).", "RPBE single point on the perfect supercell in our DFT code (216 atoms): 50 s on 16 vCPUs (AMD EPYC).", "r²SCAN stresses of the perfect crystal, for its volume, in our DFT code (1 atoms): 6 s on 8 vCPUs (AMD EPYC)."]}